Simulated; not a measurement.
{"formula": "Ir2NbGa", "space_group": "P4/mmm", "property": "plasma frequency and Fermi velocity", "method": {"name": "r²SCAN", "program": "The DFT code and BoltzTraP2 26.3.1", "known_error": "In our tests on 28 metals, its plasma frequencies missed the measured ones by 13% in the median and were mostly too high, most of all in the magnets Fe and FeSn, at 1.7 and 2.6 times the measured."}, "notes": ["BoltzTraP2 interpolated the bands from 315 irreducible k-points. The sums over the Fermi surface are at 300 K, without spin–orbit coupling. The plasma frequency is Drude's, unscreened. All electrons are taken to have one mean free path λ, which isn't calculated. Correlations that make electrons heavier are left out."], "structure": {"cell": {"a": 2.896, "c": 7.062}, "sites": [["Ir", "2g", 0, 0, 0.2706], ["Nb", "1c", 0.5, 0.5, 0], ["Ga", "1d", 0.5, 0.5, 0.5]], "relaxed_in": "r²SCAN", "starting_structure": "a calculated one from the Alexandria database"}, "values": {"plasma_frequency_eV": 6.64, "rms_fermi_velocity_1e5_m_per_s": 7.94, "resistivity_times_mean_free_path_1e-16_ohm_m2": 9.26, "lowest_plasma_frequency_eV": 6.38, "highest_plasma_frequency_eV": 6.77, "resistivity_times_mean_free_path_along_best_axis_1e-16_ohm_m2": 8.58, "resistivity_times_mean_free_path_along_worst_axis_1e-16_ohm_m2": 11.0}, "ground_state": {"method": "r²SCAN", "program": "dft", "energy_above_hull_meV_per_atom": 23, "magnetic_order": "none"}, "notes_on_the_results": {"notes": ["The plasma frequency is 6.77 eV in the ab plane and 6.38 along c, with a root mean square of 6.64. On their own k-mesh, these sums have 0.40 states per eV and atom at the Fermi level.", "The resistivity times λ is 8.58 × 10⁻¹⁶ Ω m² in the ab plane and 11.0 along c, with a harmonic mean of 9.26."]}, "run_times": {"this_property": ["r²SCAN single point with band energies, 3 runs (4 atoms, 726 k-points): from 10 s (bands at 126 k-points) to 17 s (bands at 320 k-points) on 4 vCPUs (Intel Xeon), summing to 43 s.", "BoltzTraP2, band interpolation and Boltzmann transport, 2 runs (4 atoms, 6 bands): 12 s (315 irreducible k-points) and 14 s (126 irreducible k-points) on 4 vCPUs (AMD EPYC).", "Together these used 4.6 vCPU-minutes."]}}